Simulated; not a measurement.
{"formula": "Mg4Pd2CuAg", "space_group": "R-3m", "property": "orbital make-up of the electronic states", "method": {"name": "r²SCAN, with Löwdin's projections of the states", "program": "our DFT code", "known_error": "In our tests on 61 crystals, our DFT code and VASP agreed within 0.05 eV on a centre and 1 point on a share nine times in ten, but another choice of orbitals often changes a share by 10 to 60% of itself, and typically moves a centre by 0.1 eV, or by 0.3 for an early metal's d and 0.7 for a metal's p."}, "notes": ["Our DFT code projects the states on free atoms' orbitals, made orthogonal by Löwdin's method, and our own script averages over energy, so counts and shares are approximate.", "A shell's centre is the mean energy of the middle 80% of its filled states, over all its element's atoms, and its marks are the means around their 10% and 90% points. Its count includes its share of the bonds, so a formally empty shell has one too.", "Energies are from the Fermi level, and states are counted down to −12 eV. A shell may have gaps between its marks, so its centre is a mean and needn't be a level. Weight in a distant band can pull a mark far out, and the centre too.", "Densities of states are of both spins, and are converged to about 5%, except beside narrow peaks and in dips. Those at the Fermi level are averaged over about 0.1 eV, so beside a steep edge they take in its tail."], "caution": "Some of these results are doubtful; see the notes after them.", "structure": {"cell": {"a": 4.502, "c": 22.086}, "sites": [["Mg", "6c", 0, 0, 0.1221], ["Mg", "6c", 0, 0, 0.3725], ["Pd", "6c", 0, 0, 0.2498], ["Cu", "3a", 0, 0, 0], ["Ag", "3b", 0, 0, 0.5]], "relaxed_in": "r²SCAN", "starting_structure": "a calculated one from the Alexandria database"}, "values": {"filled_shells": {"Pd 4d": {"electrons_per_atom": 9.7, "centre_eV": -3.14, "lower_mark_eV": -4.2, "upper_mark_eV": -2.2}, "Cu 3d": {"electrons_per_atom": 9.9, "centre_eV": -3.02, "lower_mark_eV": -3.7, "upper_mark_eV": -2.4}, "Ag 4d": {"electrons_per_atom": 9.9, "centre_eV": -5.55, "lower_mark_eV": -5.9, "upper_mark_eV": -4.4}}, "states_at_the_fermi_level_per_eV_per_atom": 0.34, "mean_states_per_eV_per_atom_in_ranges_from_the_fermi_level": {"−1.5 to 0 eV": 0.33, "−0.3 to 0 eV": 0.34, "0 to 0.3 eV": 0.31, "0 to 1.5 eV": 0.27}, "shares_at_the_fermi_level_percent": {"Pd 4d": 12, "Cu 3d": 3, "Ag 4d": 1, "the rest": 85}, "states_at_the_fermi_level_per_eV_per_atom_of_its_element": {"Pd 4d": 0.16, "Cu 3d": 0.069, "Ag 4d": 0.032}}, "ground_state": {"method": "r²SCAN", "program": "our DFT code", "energy_above_hull_meV_per_atom": 24, "magnetic_order": "none"}, "notes_on_the_results": {"notes": ["Within 1.5 eV of the Fermi level the density of states, per eV and atom and averaged over about 0.1 eV, is highest (0.37) at −1.05 eV. Within 1.5 eV of the Fermi level it is lowest (0.22) at the lower end of that range.", "The rest of the states lies in shells that aren't named, such as most elements' outer s, or in no orbital, as between the atoms. At the Fermi level it is so large that the named shells are a poor description. Most metals' empty p shells aren't projected on, so their neighbours' counts and shares take in part of that weight."]}, "run_times": {"this_property": ["Our DFT code, r²SCAN single point with density of states (8 atoms, 9×9×9 k-mesh, 17×17×17 k-mesh for the density of states): 25 s on 16 vCPUs (AMD EPYC)."]}}